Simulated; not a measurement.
{"material": "amorphous SiO₂/largely crystalline HfO₂ with an oxide layer of 50% V and 50% Y", "family": "dipole layers between amorphous silica and largely crystalline hafnia", "design": {"dopant": "V", "codopant": "Y", "share": 50}, "added_cations_1e14_per_cm2": {"V": 3.63, "Y": 3.63}, "method": "Learned potentials made this structure. NEP89 quenched the two films, and PET-MAD relaxed them, and then, with every mass set to 25 u, melted the middle of the stack at 5000 K, held it at 3200 K for 4.5 ps, cooled it to 1400 K in 9 ps and then to 100 K, and relaxed it. r²SCAN at 500 eV (PAW, Γ point, dipole correction) then relaxed it for up to 12 steps, towards 0.12 eV/Å. Atoms tagged 0 stayed where the potentials put them, and those tagged 2 moved as one body. The undoped stacks' and crystalline oxides' values were calculated beforehand in the DFT code, with the same PAW files. A threshold shift is the vacuum step of a blank, which is the same stack with a layer of HfO₂, less this stack's.", "check_against_measurements": "This method missed its check: for six elements, differences between mean shifts were 0.32 V off, where 0.25 was allowed and predicting no change gives 0.44. That supports a large change's direction, and not its size. The other quantities are unchecked. No measured shift was compared for V. Measured with Y alone, in other stacks: −0.14 V for 0.1 nm of its oxide, and −0.22 V for 0.7 nm (Zheng et al., IEEE Transactions on Electron Devices, 2022).", "limits": "There is no silicon channel, gate metal or fixed charge, and the layer was put at the interface by hand. The potentials have no explicit long-range electrostatics. PET-MAD's energies favour large dipoles more than r²SCAN's do, so it probably exaggerates differences between layers. The slab's free faces can set its gap. The melt's height is fixed by an assumed volume for each oxide, which the added thickness mostly repeats.", "note": "This is one small glass. Its step scatters from glass to glass by 0.6 to 1.2 V, depending on the layer, so only the mean of many is a prediction. A state's shares are as the DFT code divides it among the atoms, and another division would give other shares.", "zero_of_the_shifts": "The blank only adds HfO₂ to HfO₂, which should shift nothing, yet its vacuum step lies 0.26 ± 0.05 V from that of the stack with no layer, for an unknown cause. So the zero of these shifts is unsure by about that much, and those from the blank were mostly more negative than the measured ones. This layer's mean shift is negative from the blank and positive from the stack with no layer, so the calculation doesn't show which way it moves a threshold.", "threshold_shift_of_all_cells_V": {"mean": -0.261, "standard_error": 0.068, "cells": 127, "mean_from_the_stack_with_no_layer": 0.007}, "r2SCAN": {"vacuum_step_hafnia_less_silica_eV": -2.367, "slab_gap_eV": 1.784, "highest_filled_state_shares": {"Si": 0.03, "O": 0.95, "Hf": 0.0, "Y": 0.02, "V": 0.0}, "lowest_empty_state_shares": {"Si": 0.0, "O": 0.27, "Hf": 0.02, "Y": 0.01, "V": 0.7}, "threshold_shift_V": 0.392, "largest_force_left_eV_per_angstrom": 0.113, "dopants": {"V": {"effective_coordination_number": 3.76, "oxygen_bond_angstrom": 1.718, "share_of_its_oxygens_on_Si": 0.35, "share_of_its_oxygens_on_Hf": 0.29}, "Y": {"effective_coordination_number": 4.52, "oxygen_bond_angstrom": 2.229, "share_of_its_oxygens_on_Si": 0.39, "share_of_its_oxygens_on_Hf": 0.39}}, "Si_O_Si_bridges": 42, "oxygens_on_one_Si": 12, "O_O_bonds": 0}, "structure_from_the_learned_potentials": {"cell_angstrom": [10.5, 10.5, 30.0], "elements": "Si Si O O O Si O Si Si O O Si O O Si O O O O O O Si O O Si Si Si Si O O O Si O O O O Si O Si O O O O O Si O O O Si O O Si O Si O O Si O O O Si O Si O O O O O Si O Si O O O O Hf O Hf O Hf O O Hf O Hf Hf O O Hf O O O Hf O Hf O Hf O O O Hf O Hf O Hf Hf O Hf O O O O O O O O O O O O Hf O O O O Hf Hf O O Hf O O O Hf Hf Hf O Hf O O Hf O O O O Y O V O O O Y O O Y O Y O O O V O O O O V V O", "tags": "011011000100011110110110101111011001110111111100100100111010000011000100212111112222122221121212211111221112212111212121221212121222212221112211111111111111111111111111", "positions_angstrom": [[5.265, 9.789, 6.413], [7.638, 5.691, 9.476], [8.155, 7.951, 15.257], [4.364, 3.748, 6.818], [8.694, 5.085, 10.595], [0.607, 4.503, 13.343], [2.082, 4.79, 7.468], [4.171, 7.804, 8.426], [0.012, 1.104, 7.14], [3.622, 9.592, 12.09], [4.382, 6.175, 8.145], [0.307, 8.926, 6.148], [2.952, 1.602, 7.623], [9.949, 9.957, 14.589], [9.436, 8.285, 11.527], [9.665, 2.693, 11.185], [9.545, 4.768, 13.764], [5.263, 8.869, 7.79], [2.322, 3.154, 16.955], [10.069, 9.677, 12.01], [6.665, 4.502, 8.938], [3.954, 8.108, 11.583], [1.795, 2.94, 9.35], [0.81, 10.486, 6.251], [0.494, 9.87, 13.327], [8.231, 9.89, 6.385], [1.395, 7.15, 12.807], [6.776, 7.002, 12.001], [3.786, 1.724, 12.31], [1.539, 0.538, 12.896], [0.596, 0.721, 8.638], [7.955, 4.584, 13.722], [3.606, 1.375, 15.309], [3.448, 6.298, 5.777], [4.139, 8.991, 5.487], [7.979, 8.065, 12.183], [2.872, 0.526, 11.879], [6.175, 3.087, 11.245], [2.056, 1.378, 8.956], [2.728, 7.102, 11.904], [9.332, 8.268, 9.937], [7.104, 5.76, 13.01], [6.712, 6.628, 10.42], [8.516, 3.143, 17.083], [10.056, 4.167, 10.561], [0.297, 2.19, 18.87], [1.498, 8.148, 5.357], [10.365, 4.466, 8.944], [9.426, 8.858, 15.676], [6.758, 9.815, 5.726], [2.825, 8.132, 7.568], [6.419, 3.064, 9.638], [8.307, 6.558, 8.237], [2.994, 7.885, 5.96], [4.115, 8.09, 9.981], [2.589, 0.585, 10.25], [7.119, 3.218, 16.305], [8.932, 0.849, 6.777], [10.498, 7.131, 11.964], [9.318, 9.075, 5.459], [3.603, 5.219, 7.038], [0.397, 2.699, 7.029], [4.455, 2.186, 7.424], [5.073, 0.924, 6.587], [1.243, 3.267, 14.182], [0.681, 4.532, 11.693], [5.297, 2.321, 8.823], [10.45, 8.149, 7.566], [1.056, 3.74, 8.138], [5.314, 7.607, 12.324], [9.045, 8.014, 8.396], [8.076, 9.159, 7.818], [2.103, 5.764, 24.583], [5.615, 7.195, 20.702], [9.098, 5.763, 24.58], [9.07, 8.848, 19.119], [9.406, 5.828, 16.931], [3.85, 5.961, 20.497], [5.762, 3.688, 17.18], [7.358, 0.894, 20.582], [9.091, 2.954, 24.639], [2.097, 0.513, 24.589], [0.349, 1.805, 24.217], [0.353, 0.551, 22.634], [9.046, 3.348, 19.042], [9.105, 9.642, 23.12], [9.103, 0.514, 24.591], [0.348, 3.278, 22.831], [3.85, 7.053, 24.215], [4.159, 7.329, 18.66], [9.153, 7.245, 20.514], [5.6, 8.203, 24.643], [7.427, 6.094, 20.49], [5.596, 0.513, 24.576], [2.077, 8.803, 19.223], [7.358, 0.546, 22.633], [2.101, 4.391, 23.112], [7.338, 4.763, 19.033], [3.814, 4.627, 18.944], [2.109, 4.684, 20.918], [5.632, 3.424, 19.33], [5.61, 9.939, 21.018], [9.096, 4.388, 23.114], [7.336, 5.8, 22.633], [0.336, 6.005, 20.487], [3.882, 0.842, 20.541], [9.095, 2.006, 20.681], [5.593, 4.393, 23.116], [2.103, 2.955, 24.64], [9.121, 4.715, 20.929], [2.1, 8.205, 24.641], [0.418, 9.918, 19.098], [2.121, 9.944, 20.969], [0.243, 7.836, 15.862], [7.355, 8.524, 22.831], [5.56, 1.986, 20.875], [5.596, 5.761, 24.594], [9.114, 9.975, 20.924], [3.838, 0.544, 22.628], [2.167, 1.98, 20.539], [5.601, 9.635, 23.112], [5.593, 2.953, 24.64], [2.165, 7.207, 20.472], [3.851, 8.52, 22.823], [3.888, 9.869, 19.117], [3.845, 1.804, 24.209], [1.983, 3.378, 19.043], [3.847, 3.268, 22.815], [5.552, 4.691, 20.963], [7.35, 7.053, 24.217], [0.353, 8.524, 22.821], [0.355, 5.801, 22.628], [7.343, 3.273, 22.821], [0.335, 0.879, 20.502], [0.353, 7.057, 24.211], [2.102, 9.641, 23.114], [3.854, 5.797, 22.632], [5.716, 8.739, 19.392], [7.221, 2.184, 19.015], [0.399, 7.429, 18.651], [7.346, 1.807, 24.211], [9.105, 8.203, 24.643], [4.297, 4.032, 14.475], [1.843, 5.812, 16.775], [9.125, 9.337, 17.185], [3.827, 4.755, 16.285], [7.721, 0.75, 11.991], [4.157, 7.999, 17.051], [7.318, 4.562, 15.279], [6.501, 1.893, 15.585], [7.758, 2.165, 9.664], [7.348, 6.569, 16.57], [1.414, 5.853, 13.779], [4.148, 1.998, 18.744], [5.286, 2.534, 13.478], [1.407, 8.548, 13.612], [4.939, 1.017, 16.905], [1.014, 1.111, 15.953], [5.386, 9.207, 17.135], [2.617, 8.662, 17.037], [7.959, 2.226, 11.482], [7.305, 9.988, 19.117], [4.872, 6.76, 16.088], [7.313, 7.469, 18.709], [7.616, 3.111, 13.181], [2.025, 2.199, 15.451], [0.394, 6.599, 17.027], [0.359, 4.681, 18.977]]}, "structure_after_r2SCAN": {"cell_angstrom": [10.5, 10.5, 30.0], "elements": "Si Si O O O Si O Si Si O O Si O O Si O O O O O O Si O O Si Si Si Si O O O Si O O O O Si O Si O O O O O Si O O O Si O O Si O Si O O Si O O O Si O Si O O O O O Si O Si O O O O Hf O Hf O Hf O O Hf O Hf Hf O O Hf O O O Hf O Hf O Hf O O O Hf O Hf O Hf Hf O Hf O O O O O O O O O O O O Hf O O O O Hf Hf O O Hf O O O Hf Hf Hf O Hf O O Hf O O O O Y O V O O O Y O O Y O Y O O O V O O O O V V O", "tags": "011011000100011110110110101111011001110111111100100100111010000011000100212111112222122221121212211111221112212111212121221212121222212221112211111111111111111111111111", "positions_angstrom": [[5.265, 9.789, 6.413], [7.604, 5.727, 9.455], [8.299, 8.556, 15.383], [4.364, 3.748, 6.818], [8.679, 5.178, 10.58], [0.654, 4.823, 13.254], [2.082, 4.79, 7.468], [4.171, 7.804, 8.426], [0.012, 1.104, 7.14], [3.714, 9.785, 12.102], [4.382, 6.175, 8.145], [0.307, 8.926, 6.148], [2.952, 1.602, 7.623], [10.054, 10.515, 14.446], [9.429, 8.515, 11.483], [9.684, 2.867, 11.275], [9.608, 5.065, 13.668], [5.263, 8.869, 7.79], [2.575, 3.963, 16.809], [10.086, 9.922, 11.896], [6.665, 4.502, 8.938], [3.956, 8.301, 11.552], [1.786, 2.938, 9.353], [0.81, 10.486, 6.251], [0.528, 10.215, 13.181], [8.231, 9.89, 6.385], [1.372, 7.46, 12.814], [6.775, 7.256, 11.851], [3.912, 1.918, 12.25], [1.609, 0.816, 12.729], [0.596, 0.721, 8.638], [8.022, 4.94, 13.607], [3.679, 1.974, 15.218], [3.448, 6.298, 5.777], [4.139, 8.991, 5.487], [7.922, 8.377, 12.044], [2.991, 0.721, 11.826], [6.184, 3.233, 11.252], [2.056, 1.378, 8.956], [2.689, 7.364, 11.9], [9.395, 8.307, 9.912], [7.179, 6.035, 12.814], [6.695, 6.768, 10.307], [8.682, 3.949, 16.973], [10.062, 4.298, 10.558], [0.557, 3.301, 18.723], [1.498, 8.148, 5.357], [10.365, 4.466, 8.944], [9.54, 9.544, 15.646], [6.758, 9.815, 5.726], [2.825, 8.132, 7.568], [6.412, 3.074, 9.65], [8.307, 6.558, 8.237], [2.994, 7.885, 5.96], [4.091, 8.181, 9.961], [2.692, 0.636, 10.217], [7.234, 3.976, 16.274], [8.932, 0.849, 6.777], [10.44, 7.376, 12.054], [9.318, 9.075, 5.459], [3.603, 5.219, 7.038], [0.397, 2.699, 7.029], [4.455, 2.186, 7.424], [5.073, 0.924, 6.587], [1.309, 3.591, 14.078], [0.72, 4.782, 11.615], [5.297, 2.321, 8.823], [10.45, 8.149, 7.566], [1.056, 3.74, 8.138], [5.313, 7.779, 12.268], [9.045, 8.014, 8.396], [8.076, 9.159, 7.818], [2.36, 6.924, 24.443], [5.869, 8.318, 20.609], [9.355, 6.924, 24.44], [9.294, 9.925, 18.981], [9.623, 6.523, 17.016], [4.092, 7.069, 20.368], [5.988, 4.774, 17.077], [7.594, 2.002, 20.442], [9.348, 4.115, 24.499], [2.354, 1.674, 24.449], [0.606, 2.966, 24.077], [0.61, 1.712, 22.494], [9.3, 4.433, 18.842], [9.362, 10.803, 22.98], [9.36, 1.676, 24.451], [0.605, 4.439, 22.691], [4.107, 8.214, 24.075], [4.377, 8.392, 18.612], [9.404, 8.363, 20.402], [5.857, 9.364, 24.502], [7.68, 7.201, 20.347], [5.853, 1.674, 24.436], [2.311, 9.867, 19.066], [7.615, 1.707, 22.493], [2.358, 5.552, 22.972], [7.568, 5.901, 18.824], [4.043, 5.716, 18.826], [2.37, 5.807, 20.81], [5.838, 4.522, 19.213], [5.832, 11.052, 20.859], [9.352, 5.55, 22.974], [7.593, 6.96, 22.493], [0.601, 7.118, 20.361], [4.11, 1.934, 20.409], [9.348, 3.122, 20.503], [5.85, 5.554, 22.976], [2.36, 4.116, 24.5], [9.366, 5.837, 20.764], [2.357, 9.366, 24.501], [0.656, 10.984, 18.964], [2.394, 11.05, 20.808], [0.362, 8.542, 15.927], [7.612, 9.685, 22.69], [5.773, 3.098, 20.757], [5.852, 6.922, 24.454], [9.354, 11.108, 20.79], [4.095, 1.705, 22.488], [2.394, 3.091, 20.43], [5.858, 10.796, 22.972], [5.85, 4.114, 24.5], [2.417, 8.334, 20.376], [4.108, 9.681, 22.682], [4.131, 11.003, 18.9], [4.102, 2.965, 24.069], [2.282, 4.438, 18.908], [4.104, 4.428, 22.675], [5.827, 5.819, 20.816], [7.606, 8.214, 24.077], [0.61, 9.685, 22.68], [0.612, 6.962, 22.488], [7.6, 4.434, 22.681], [0.569, 1.984, 20.342], [0.61, 8.218, 24.071], [2.359, 10.802, 22.974], [4.111, 6.958, 22.491], [5.969, 9.801, 19.251], [7.45, 3.342, 18.96], [0.661, 8.446, 18.561], [7.603, 2.968, 24.071], [9.362, 9.364, 24.503], [4.379, 4.6, 14.282], [2.115, 6.668, 16.707], [9.333, 10.295, 17.049], [4.0, 5.57, 15.986], [7.745, 0.992, 12.229], [4.388, 8.887, 16.937], [7.454, 5.182, 15.14], [6.513, 2.627, 15.746], [7.749, 2.177, 9.773], [7.515, 7.099, 16.661], [1.444, 6.155, 13.778], [4.327, 3.111, 18.658], [5.281, 2.952, 13.414], [1.384, 8.877, 13.574], [4.899, 1.778, 16.928], [1.184, 1.78, 16.146], [5.616, 10.084, 17.004], [2.871, 9.61, 16.898], [7.973, 2.407, 11.577], [7.539, 11.088, 18.974], [5.059, 7.57, 16.062], [7.553, 8.536, 18.627], [7.623, 3.439, 13.198], [2.142, 2.825, 15.465], [0.62, 7.33, 17.087], [0.696, 5.803, 18.839]]}, "run_times": ["melt and quench of 2 cells with the learned potential PET-MAD, 64 runs (168 atoms): 2,280 to 5,525 s each on 4 vCPUs (AMD EPYC, Intel Xeon).", "r²SCAN relaxation, 128 runs (168 atoms): 89 to 735 s each on 16 vCPUs (AMD EPYC, Intel Xeon).", "HSE06 single point, 4 runs (168 atoms): 454 to 712 s each on 16 vCPUs (AMD EPYC)."]}